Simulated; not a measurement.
{"formula": "Au2SnBi", "space_group": "Pmmn", "property": "Mössbauer parameters", "of": {"nucleus": "119Sn"}, "method": {"name": "r²SCAN+rVV10", "program": "dft", "known_error": "In our tests its isomer shifts missed 27 measured ones by 0.12 mm/s on average, and its splittings were typically a quarter off, and too large for tin(II)."}, "notes": ["The parameters are for atoms at rest. Velocities are for the γ ray of 23.87 keV. The splitting has the sign of eQVzz, for the excited level's tabulated quadrupole moment Q of −132 mb (Stone, IAEA, INDC(NDS)-0833, 2021).", "The isomer shift is against CaSnO₃ or SnO₂, from the density at the nucleus by a straight line that is fitted to the measured shifts of 27 sites. How well it ranks similar crystals hasn't been tested.", "Spin–orbit coupling is left out, which can move the gradients at and beside Au, Sn and Bi. In our tests it moved some heavy elements' by next to nothing, and Bi's in Bi₂Se₃ by over half."], "values": {"sites": {"Sn": {"isomer_shift_mm_per_s": 2.28, "quadrupole_splitting_mm_per_s": -0.23, "Vzz_1e21_V_per_m2": 2.81, "asymmetry": 0.22, "Vzz_axis": "along b"}}}, "structure": {"origin_choice": 2, "cell": {"a": 4.388, "b": 5.561, "c": 7.837}, "sites": [["Au", "4e", 0.25, 0.5002, 0.2307], ["Sn", "2a", 0.25, 0.25, 0.9159], ["Bi", "2b", 0.25, 0.75, 0.5782]], "relaxed_in": "r²SCAN+rVV10", "starting_structure": "a calculated one from the Alexandria database"}, "ground_state": {"method": "r²SCAN+rVV10", "program": "dft", "energy_above_hull_meV_per_atom": 0, "magnetic_order": "none"}, "notes_on_the_results": {"notes": ["At Sn, a coarser mesh of k-points changes the quadrupole splitting by 0.01 mm/s.", "By Löwdin's projections, Sn's valence shell holds 1.70 s and 2.69 p electrons, of which the p orbital along the axis of Vzz holds 0.86 electrons, and the two across it 0.92 each on average. These counts move charge from anions to cations, so they compare only between sites with like neighbours, and to about 0.03 electron. In our tests an imbalance of under 0.2 electron followed the gradient poorly. In a few test crystals an s electron was worth about +3.6 mm/s of shift, and a p electron −0.4."]}, "run_times": {"this_property": ["r²SCAN+rVV10 single point with electric field gradients, 2 runs (8 atoms): 16 s (960 k-points) and 20 s (2,112 k-points) on 16 vCPUs (AMD EPYC).", "r²SCAN+rVV10 single point (8 atoms, 480 k-points): 13 s on 16 vCPUs (AMD EPYC).", "Together these used 13 vCPU-minutes."]}}